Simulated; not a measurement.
{"formula": "AgSbS2", "space_group": "C2/c", "property": "core-level binding energy in X-ray photoemission", "of": {"line": "Ag 3d5/2"}, "method": {"name": "HSE06 without the valence electrons' spin–orbit coupling, with a core electron taken out of one atom in a supercell of 48 atoms, and the valence electrons relaxed (ΔSCF)", "program": "dft", "known_error": "In our tests without moments, this calculation in HSE06 put 15 measured lines of elements past Ti too low by 0.4 to 2.8 eV, so only differences between one element's crystals should be set against measurements."}, "notes": ["The hole leaves the supercell charged. The DFT code adds 0.23 eV for its periodic images, with the electrons' permittivity of 7.6 to 9.5 that it gives in r²SCAN.", "Counted from the valence band's top, an energy tells as much of that top as of the atom's charge, and a spectrum that is counted from the Fermi level would lie higher.", "The sites of Ag are numbered as the structure lists them, and a value without a site is the mean over its atoms.", "The energies are the calculation's own, with no measured line to set their scale. In the supercell, the DFT code's search for a lower state of the electrons was off. Satellites, vibrations and surfaces are left out.", "The remaining notes are on the crystal's structure and ground state.", "r²SCAN puts Cu's and Ag's filled d levels too high, so such a compound's gap is typically 0.6 to 1.1 eV too narrow, and can close."], "caution": "The crystal's structure or ground state is in some doubt; see the notes after the results.", "structure": {"cell": {"a": 12.796, "b": 4.627, "c": 13.274, "beta": 98.65}, "sites": [["Ag", "4a", 0, 0, 0], ["Ag", "4e", 0, 0.4918, 0.25], ["Sb", "8f", 0.2451, 0.0244, 0.8722], ["S", "8f", 0.1087, 0.3075, 0.4142], ["S", "8f", 0.1439, 0.1522, 0.699]], "relaxed_in": "r²SCAN", "starting_structure": "a measured one from the Crystallography Open Database"}, "values": {"binding_energy_from_the_valence_band_top_eV": 365.02, "binding_energy_from_the_valence_band_top_by_site_eV": {"Ag1": 365.19, "Ag2": 364.85}, "counted_from": "the valence band's top"}, "ground_state": {"method": "r²SCAN", "program": "dft", "energy_above_hull_meV_per_atom": 0, "magnetic_order": "none"}, "notes_on_the_results": {"notes": ["The same calculation in plain r²SCAN gives a mean of 367.63 eV. Part of that difference is the core's own, and alike in all of the element's crystals.", "The remaining notes are on the crystal's structure and ground state.", "Learned potentials relaxed some other structures of this formula and put them higher, and DFT didn't calculate them, so one may still be lower."]}, "run_times": {"this_property": ["HSE06 single point (16 atoms, 24 k-points): 27 s on 16 vCPUs (AMD EPYC).", "r²SCAN DFPT permittivity and Born charges with their ground state (16 atoms, 60 k-points, further k-points of its own for the field's response): 50 s on 16 vCPUs (AMD EPYC).", "pydefect, image-charge correction: 1 s on 4 vCPUs (AMD EPYC).", "HSE06 ΔSCF core-level binding energy from a ground state and a spin-polarised core-hole run, 2 runs (48 atoms, 8 k-points): 25 to 33 min each on 32 vCPUs (Intel Xeon).", "r²SCAN single point (16 atoms, 24 k-points): 11 s on 4 vCPUs (AMD EPYC).", "r²SCAN ΔSCF core-level binding energy from a ground state and a spin-polarised core-hole run, 2 runs (48 atoms, 8 k-points): 84 to 87 s each on 16 vCPUs (AMD EPYC).", "Together these used 32 vCPU-hours."]}}